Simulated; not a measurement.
{"formula": "Rb3Mg2NpSe6", "space_group": "C2/m", "property": "orbital make-up of the electronic states", "method": {"name": "r²SCAN+rVV10, with Löwdin's projections of the states", "program": "our DFT code", "known_error": "In our tests on 61 crystals, our DFT code and VASP agreed within 0.05 eV on a centre and 1 point on a share nine times in ten, but another choice of orbitals often changes a share by 10 to 60% of itself, and typically moves a centre by 0.1 eV, or by 0.3 for an early metal's d and 0.7 for a metal's p."}, "notes": ["Our DFT code projects the states on free atoms' orbitals, made orthogonal by Löwdin's method, and our own script averages over energy, so counts and shares are approximate.", "A shell's centre is the mean energy of the middle 80% of its filled states, over all its element's atoms, and its marks are the means around their 10% and 90% points. Its count includes its share of the bonds, so a formally empty shell has one too.", "Energies are from the valence-band top, and states are counted down to −12 eV, or −17 for Rb 4p, Np 6d and Se 4p. A shell may have gaps between its marks, so its centre is a mean and needn't be a level. Weight in a distant band can pull a mark far out, and the centre too.", "In reality the 5f states of Np are much changed by spin–orbit coupling and by correlation, which are left out, so their figures are only a rough guide.", "The shares of the highest filled and the lowest empty state are means over any states that are degenerate with them. Those within 0.3 eV can differ, since a flatter band nearby can outweigh that state.", "The rest of the states lies in shells that aren't named, such as most elements' outer s, or in no orbital, as between the atoms. Most metals' empty p shells aren't projected on, so their neighbours' counts and shares take in part of that weight.", "The d shell of Np is wide enough to take in part of the neighbours' states, so its weight in the filled states can be too high.", "These states are calculated without spin–orbit coupling, which would split Rb 4p and Se 4p.", "The remaining notes are on the crystal's structure and ground state.", "A partly filled 5f shell has several states in r²SCAN, and a calculation can end in one that is up to 0.1 eV per atom above the lowest, with another gap and another ranking of the magnetic orders.", "The ground state's moments on neptunium are the spins alone, without the orbital moments that spin–orbit coupling brings. The real moments on neptunium, and their order, may be quite different, or they may vanish.", "r²SCAN puts the filled 5f levels of neptunium too high and the empty ones too low, so the real gap may be much wider than r²SCAN's.", "r²SCAN+rVV10 can choose the wrong magnetic order, or give one to a crystal that really has none."], "values": {"filled_shells": {"Rb 4p": {"electrons_per_atom": 6.0, "centre_eV": -10.64, "lower_mark_eV": -11.3, "upper_mark_eV": -10.4}, "Np 6d": {"electrons_per_atom": 2.5, "centre_eV": null, "lower_mark_eV": null, "upper_mark_eV": -1.2}, "Np 5f": {"electrons_per_atom": 3.9, "centre_eV": -0.8, "lower_mark_eV": -1.5, "upper_mark_eV": -0.1}, "Se 4p": {"electrons_per_atom": 4.9, "centre_eV": -1.48, "lower_mark_eV": -2.9, "upper_mark_eV": -0.4}}, "shares_within_0.3_eV_of_the_valence_band_top_percent": {"Se 4p": 57, "Np 5f": 40, "the rest": 3}, "shares_within_0.3_eV_of_the_conduction_band_bottom_percent": {"Np 5f": 51, "Se 4p": 44, "the rest": 5}, "shares_of_the_highest_filled_state_percent": {"Np 5f": 56, "Se 4p": 42, "the rest": 2}, "shares_of_the_lowest_empty_state_percent": {"Np 5f": 60, "Se 4p": 34, "the rest": 6}}, "structure": {"cell": {"a": 7.021, "b": 12.165, "c": 8.244, "beta": 106.45}, "sites": [["Rb", "2a", 0, 0, 0], ["Rb", "4g", 0, 0.3309, 0], ["Mg", "4h", 0, 0.1663, 0.5], ["Np", "2d", 0, 0.5, 0.5], ["Se", "4i", 0.2329, 0, 0.6918], ["Se", "8j", 0.2293, 0.3344, 0.6905]], "relaxed_in": "r²SCAN+rVV10", "starting_structure": "a calculated one from the Alexandria database"}, "ground_state": {"method": "r²SCAN+rVV10", "program": "our DFT code", "energy_above_hull_meV_per_atom": 58, "magnetic_order": "antiferromagnetic"}, "notes_on_the_results": {"notes": ["Part of Np 6d lies far down, among the s bands, which pull its lower mark down to −11.9 eV, and can pull its centre too, which comes out at −3.72 eV, so neither is given as a value.", "The highest energy at which Rb 4p holds most of the states is −10.15 eV, and the next band begins 6.55 eV above that."]}, "run_times": {"this_property": ["Our DFT code, r²SCAN+rVV10 single point with density of states (24 atoms, 45 k-points, 288-point k-mesh for the density of states, spin-polarised): 4.0 min on 16 vCPUs (Intel Xeon)."]}}